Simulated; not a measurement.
{"material": "amorphous Si₀.₇Al₀.₃O₁.₈₅ on monolayer MoTe₂", "family": "amorphous insulators on monolayer channels", "design": {"channel": "MoTe2", "host": "Si", "guest": "Al", "share": 0.3, "nitrogen": 0}, "what": "one periodic stack of amorphous Si₀.₇Al₀.₃O₁.₈₅ and monolayer MoTe₂, with two interfaces", "formula": "Al16Mo12H8O104Si38Te24", "method": "A stack is periodic, with one perfect trigonal prismatic sheet of 12 formula units between the two faces of a film of the insulator. The film was melted and quenched alone by the learned potential PET-MAD, with every mass set to 25 u, and four hydrogens on each face, which extra anions balance (two H₂O in an oxide). Restraints kept it within 21 Å, the anions apart, and each hydrogen on an anion near its face. That potential, with D3's dispersion, laid the sheet on the film and set the stack's height. Then r²SCAN+rVV10 relaxed its atoms for up to about eight steps at Γ, and r²SCAN at one other k-point lined up the sheet and the film's middle by the potentials at their atoms. The insulator's edges are medians over 6 cells of the glass alone, which PET-MAD quenched and r²SCAN relaxed. They are from PBE0 with 1/ε∞ of exact exchange, in one snapshot of PET-MAD's zero-point and 300 K vibrations. The sheet is cut from the 2H crystal, as r²SCAN+rVV10 relaxes that. Its edges are the free sheet's in HSE06, each moved as spin–orbit coupling moves r²SCAN's. The code is our DFT code, but for the crystal, the spin–orbit shifts and the glass's ε∞, which are VASP's.", "check_against_measurements": {"summary": "This method failed its check, against 20 barriers for holes by photoemission on MoS₂ and WS₂ of one or more layers. A change of insulator was 1.31 eV off (root mean square), where 0.5 was allowed and predicting no change gives 1.28. The values were 1.0 eV off, and the worst, one each of TiO₂ and ZnO, 2.5 eV. Three changes of channel on silica were 0.95 eV off, against 0.57. Six conduction edges by internal photoemission were from 0.4 eV too low to 1.4 eV too high. These figures are from before hydrogen was tethered to the anions in the melt. The channel's gap, which the barrier for electrons subtracts, is unchecked, as are the density, the permittivity and the bonds.", "properties": {}}, "caveats": ["The barriers rest on the dipoles of the film's faces, which the potential and the assumed amount of hydrogen set, and the standard errors leave that out. The potential feels no long-range field, and nothing keeps a film unpolarised. So a stack's barriers are for the film's middle, between faces whose own can differ by 2 eV. An insulator that is grown on a sheet may meet it quite differently, and its screening of the sheet's gap isn't included.", "A stack has a gap if r²SCAN gives it over 0.3 eV at its one k-point. The others are averaged in, and the mean is unsound if they are the majority.", "By our own rule, a cell is partly crystallised if its cations' strongest Bragg peak is over half a perfect crystal's. Glassy ones have 0.15 to 0.4 of it, and some lie between.", "The hybrid's gaps of these glasses can miss those of real films by about 2 eV either way. Silica's is 9.9 eV against a measured 8.9 (Afanas'ev and Stesmans, 2000).", "The quick quench leaves defects in some films, such as molecules of water, or silicon with under four anions."], "against_photoemission": "This very pair wasn't compared. In the check's SiO₂ on multilayer MoTe₂, the insulator's conduction edge over the channel's valence edge is 0.28 eV below one group's measured value. This design may miss by another amount.", "this_stack": {"electron_barrier_ev": 2.618, "hole_barrier_ev": 4.948, "r2scan_gap_at_one_k_point_ev": 1.525}, "mean_of_all_stacks": {"electron_barrier_ev": 2.535, "hole_barrier_ev": 5.03, "percent_with_a_gap": 100.0}, "partly_crystallised": false, "strongest_bragg_peak_of_the_cations": 0.274, "closest_pair_across_without_hydrogen": {"atoms": "Te–O", "angstrom": 3.1}, "hydrogens_on_no_anion": 0, "oxygens_with_two_or_more_hydrogens": 1, "silicons_with_under_four_anions": 0, "quench_ps": 13.8, "structure_from_learned_potential": {"lattice_angstrom": [[12.271, 0.0, 0.0], [-6.135, 10.627, 0.0], [0.0, 0.0, 29.031]], "sites_fractional": [["Mo", 0.1707, 0.6596, 0.0597], ["Te", 0.8372, 0.3256, 0.9975], ["Te", 0.8373, 0.3264, 0.1213], ["Mo", 0.3368, 0.9925, 0.059], ["Te", 0.0041, 0.6593, 0.9976], ["Te", 0.0031, 0.6597, 0.121], ["Mo", 0.1698, 0.1583, 0.0593], ["Te", 0.8368, 0.8273, 0.9976], ["Te", 0.8368, 0.8252, 0.1215], ["Mo", 0.3371, 0.4939, 0.0589], ["Te", 0.9999, 0.1568, 0.9991], ["Te", 0.0046, 0.1599, 0.1219], ["Mo", 0.5027, 0.8258, 0.0597], ["Te", 0.1699, 0.4936, 0.9977], ["Te", 0.1709, 0.4926, 0.1215], ["Mo", 0.5052, 0.3256, 0.0589], ["Te", 0.1704, 0.9927, 0.9969], ["Te", 0.17, 0.992, 0.1208], ["Mo", 0.67, 0.6604, 0.0589], ["Te", 0.3388, 0.3263, 0.998], ["Te", 0.3378, 0.3262, 0.1196], ["Mo", 0.8358, 0.9918, 0.0605], ["Te", 0.503, 0.66, 0.9971], ["Te", 0.5036, 0.6592, 0.1213], ["Mo", 0.6702, 0.1594, 0.0596], ["Te", 0.3364, 0.8251, 0.9973], ["Te", 0.3366, 0.8266, 0.1215], ["Mo", 0.8371, 0.4926, 0.0592], ["Te", 0.5042, 0.1587, 0.9971], ["Te", 0.503, 0.1588, 0.1211], ["Mo", 0.0037, 0.8266, 0.059], ["Te", 0.6709, 0.4931, 0.9973], ["Te", 0.6701, 0.4941, 0.1204], ["Mo", 0.0041, 0.3266, 0.0597], ["Te", 0.67, 0.9921, 0.9981], ["Te", 0.6693, 0.9926, 0.1219], ["O", 0.0777, 0.4095, 0.8564], ["O", 0.5123, 0.5564, 0.6831], ["Si", 0.0409, 0.1557, 0.7892], ["O", 0.2873, 0.5287, 0.295], ["Si", 0.2998, 0.6197, 0.4163], ["Si", 0.9051, 0.1306, 0.44], ["O", 0.4939, 0.5252, 0.4315], ["O", 0.4019, 0.2352, 0.4352], ["Si", 0.9226, 0.8348, 0.5213], ["Si", 0.7249, 0.2032, 0.4527], ["O", 0.9459, 0.881, 0.4677], ["Si", 0.2578, 0.1436, 0.4586], ["Si", 0.014, 0.8512, 0.674], ["O", 0.3214, 0.8181, 0.6637], ["O", 0.6077, 0.3147, 0.3054], ["O", 0.7453, 0.295, 0.5982], ["O", 0.9237, 0.7713, 0.7783], ["Si", 0.745, 0.5317, 0.5222], ["O", 0.2134, 0.6585, 0.3835], ["O", 0.9469, 0.049, 0.409], ["O", 0.7431, 0.2095, 0.5059], ["O", 0.4404, 0.2675, 0.2373], ["Si", 0.0525, 0.9083, 0.7745], ["Al", 0.1873, 0.5603, 0.5056], ["O", 0.9613, 0.3237, 0.5559], ["O", 0.8347, 0.5385, 0.7465], ["O", 0.2498, 0.4327, 0.6925], ["Al", 0.8594, 0.3289, 0.3645], ["O", 0.2792, 0.7653, 0.7558], ["O", 0.5962, 0.3781, 0.3906], ["O", 0.9387, 0.5947, 0.4252], ["O", 0.3109, 0.4654, 0.8508], ["O", 0.6717, 0.5347, 0.288], ["Si", 0.5363, 0.6361, 0.3955], ["O", 0.304, 0.6612, 0.4688], ["O", 0.443, 0.6927, 0.3946], ["O", 0.2864, 0.7911, 0.305], ["O", 0.9396, 0.8595, 0.3776], ["O", 0.5406, 0.381, 0.7236], ["O", 0.2286, 0.2249, 0.2873], ["O", 0.0563, 0.8812, 0.5452], ["Al", 0.0436, 0.6111, 0.6563], ["O", 0.1956, 0.5088, 0.7758], ["Si", 0.5685, 0.271, 0.2509], ["Al", 0.6827, 0.4575, 0.3392], ["O", 0.129, 0.2416, 0.7467], ["O", 0.5377, 0.5767, 0.3448], ["Si", 0.5485, 0.5134, 0.7325], ["O", 0.166, 0.3098, 0.9174], ["O", 0.2971, 0.0212, 0.6671], ["O", 0.0355, 0.1552, 0.5637], ["O", 0.791, 0.0784, 0.5747], ["Si", 0.9234, 0.4796, 0.753], ["O", 0.863, 0.9091, 0.5504], ["O", 0.4706, 0.2544, 0.6416], ["O", 0.6835, 0.3605, 0.2171], ["Al", 0.1849, 0.5399, 0.7148], ["O", 0.867, 0.3341, 0.7466], ["O", 0.206, 0.6612, 0.841], ["O", 0.5849, 0.194, 0.7046], ["O", 0.2295, 0.1194, 0.6016], ["Al", 0.5063, 0.2069, 0.4012], ["O", 0.91, 0.1506, 0.7887], ["O", 0.2813, 0.2284, 0.6849], ["O", 0.6868, 0.6286, 0.7462], ["Si", 0.1775, 0.2687, 0.6949], ["Si", 0.7725, 0.4315, 0.6126], ["O", 0.5884, 0.1694, 0.4381], ["O", 0.3734, 0.5923, 0.6219], ["O", 0.4241, 0.716, 0.8082], ["O", 0.7176, 0.4914, 0.5755], ["O", 0.7258, 0.2046, 0.3389], ["Si", 0.3145, 0.278, 0.2403], ["O", 0.362, 0.8984, 0.8336], ["O", 0.3524, 0.4213, 0.2275], ["O", 0.8322, 0.3498, 0.4282], ["Si", 0.3196, 0.9985, 0.8144], ["O", 0.6217, 0.4602, 0.4907], ["O", 0.9197, 0.5328, 0.6221], ["O", 0.0082, 0.2738, 0.4376], ["O", 0.795, 0.6276, 0.3667], ["O", 0.8214, 0.686, 0.5202], ["Si", 0.1148, 0.5246, 0.8202], ["Al", 0.2704, 0.6675, 0.2705], ["O", 0.651, 0.112, 0.7871], ["Si", 0.6237, 0.6317, 0.2987], ["Al", 0.3665, 0.5556, 0.8017], ["O", 0.2755, 0.9196, 0.5863], ["O", 0.703, 0.4206, 0.6614], ["Si", 0.3801, 0.809, 0.713], ["O", 0.0444, 0.707, 0.3469], ["O", 0.4755, 0.1129, 0.3529], ["O", 0.2006, 0.1665, 0.2093], ["O", 0.84, 0.4653, 0.3474], ["O", 0.7464, 0.7684, 0.3137], ["Si", 0.3245, 0.1576, 0.6481], ["Al", 0.0741, 0.0964, 0.6167], ["O", 0.3978, 0.0635, 0.7695], ["O", 0.0017, 0.3575, 0.3457], ["Al", 0.7988, 0.2241, 0.5613], ["Al", 0.5311, 0.4113, 0.4422], ["Si", 0.9183, 0.4828, 0.4607], ["Al", 0.8065, 0.2057, 0.7844], ["Si", 0.5924, 0.1703, 0.3187], ["Si", 0.1097, 0.1088, 0.2568], ["O", 0.7721, 0.1186, 0.4244], ["O", 0.1663, 0.9158, 0.8043], ["O", 0.0433, 0.5571, 0.7157], ["O", 0.8394, 0.4835, 0.5039], ["Al", 0.1082, 0.4299, 0.3032], ["Al", 0.1646, 0.3474, 0.4511], ["Si", 0.7937, 0.7642, 0.3662], ["O", 0.4453, 0.5057, 0.7677], ["O", 0.1714, 0.3995, 0.5108], ["O", 0.2747, 0.0817, 0.5047], ["Si", 0.5771, 0.3082, 0.6839], ["O", 0.2097, 0.2402, 0.4653], ["O", 0.8222, 0.2781, 0.8444], ["O", 0.0507, 0.5079, 0.4755], ["O", 0.8862, 0.0761, 0.4915], ["Si", 0.3816, 0.5535, 0.2502], ["O", 0.2431, 0.4703, 0.4133], ["Al", 0.5379, 0.0791, 0.7467], ["Si", 0.2283, 0.5407, 0.605], ["O", 0.0701, 0.1974, 0.6577], ["Si", 0.0039, 0.9591, 0.421], ["O", 0.3428, 0.0974, 0.856], ["O", 0.6859, 0.749, 0.4018], ["O", 0.559, 0.1354, 0.2631], ["O", 0.1234, 0.2253, 0.8349], ["O", 0.1769, 0.3912, 0.5978], ["O", 0.0228, 0.0166, 0.7894], ["O", 0.1147, 0.5796, 0.2959], ["Al", 0.2116, 0.9949, 0.5539], ["O", 0.3623, 0.6592, 0.7069], ["O", 0.1601, 0.5633, 0.6507], ["O", 0.2098, 0.6092, 0.5625], ["O", 0.3445, 0.6476, 0.2229], ["Si", 0.3889, 0.5614, 0.6741], ["Si", 0.084, 0.3153, 0.5552], ["O", 0.0818, 0.9685, 0.2678], ["Si", 0.1684, 0.6944, 0.3372], ["O", 0.1574, 0.0322, 0.4227], ["O", 0.5077, 0.9298, 0.723], ["O", 0.5325, 0.6366, 0.2594], ["O", 0.9819, 0.1132, 0.2556], ["O", 0.0053, 0.9425, 0.6376], ["O", 0.0869, 0.9263, 0.7198], ["O", 0.1026, 0.7859, 0.6535], ["Si", 0.8318, 0.6678, 0.7408], ["Si", 0.326, 0.7662, 0.8108], ["O", 0.0648, 0.3569, 0.249], ["Si", 0.9167, 0.6053, 0.3722], ["Si", 0.2594, 0.8926, 0.6398], ["O", 0.8856, 0.726, 0.6893], ["Si", 0.1753, 0.3532, 0.8639], ["Si", 0.8782, 0.046, 0.5448], ["O", 0.9891, 0.5203, 0.8033], ["H", 0.9996, 0.3648, 0.2337], ["H", 0.0065, 0.9159, 0.2852], ["H", 0.7142, 0.4483, 0.2242], ["H", 0.9983, 0.2008, 0.2533], ["H", 0.9029, 0.313, 0.8603], ["H", 0.2937, 0.0591, 0.8831], ["H", 0.7528, 0.2201, 0.8634], ["H", 0.15, 0.2248, 0.9194]]}, "structure_after_r2scan": {"lattice_angstrom": [[12.271, 0.0, 0.0], [-6.135, 10.627, 0.0], [0.0, 0.0, 29.031]], "sites_fractional": [["Mo", 0.1788, 0.649, 0.0614], ["Te", 0.846, 0.3142, 0.9984], ["Te", 0.8474, 0.3144, 0.1221], ["Mo", 0.3453, 0.9811, 0.0603], ["Te", 0.0132, 0.6484, 0.9987], ["Te", 0.0115, 0.6479, 0.123], ["Mo", 0.1786, 0.1459, 0.0604], ["Te", 0.8455, 0.8149, 0.9984], ["Te", 0.8445, 0.8134, 0.1228], ["Mo", 0.3456, 0.4818, 0.06], ["Te", 0.0089, 0.1441, 0.0002], ["Te", 0.0122, 0.1474, 0.1225], ["Mo", 0.5114, 0.8141, 0.0608], ["Te", 0.1793, 0.485, 0.999], ["Te", 0.179, 0.4803, 0.1225], ["Mo", 0.5139, 0.3137, 0.0601], ["Te", 0.1785, 0.9802, 0.9983], ["Te", 0.1787, 0.9804, 0.1227], ["Mo", 0.6784, 0.649, 0.0598], ["Te", 0.3471, 0.3139, 0.9987], ["Te", 0.3461, 0.3139, 0.1208], ["Mo", 0.8429, 0.9789, 0.0611], ["Te", 0.5113, 0.6484, 0.9979], ["Te", 0.5119, 0.6472, 0.1223], ["Mo", 0.6792, 0.1471, 0.0606], ["Te", 0.3448, 0.8138, 0.9987], ["Te", 0.3457, 0.816, 0.123], ["Mo", 0.8467, 0.4816, 0.0603], ["Te", 0.5129, 0.1469, 0.9982], ["Te", 0.5122, 0.1469, 0.1223], ["Mo", 0.0117, 0.8142, 0.0606], ["Te", 0.6798, 0.4817, 0.9982], ["Te", 0.6792, 0.4833, 0.1209], ["Mo", 0.0133, 0.3152, 0.0601], ["Te", 0.6777, 0.9799, 0.9988], ["Te", 0.6776, 0.9805, 0.1232], ["O", 0.0761, 0.4123, 0.8547], ["O", 0.5089, 0.5568, 0.6811], ["Si", 0.0386, 0.1597, 0.789], ["O", 0.2833, 0.5306, 0.2947], ["Si", 0.2934, 0.6247, 0.4151], ["Si", 0.898, 0.1328, 0.44], ["O", 0.4877, 0.5295, 0.4314], ["O", 0.395, 0.2383, 0.4344], ["Si", 0.9173, 0.8379, 0.5208], ["Si", 0.7186, 0.207, 0.453], ["O", 0.9403, 0.8836, 0.4672], ["Si", 0.2509, 0.1469, 0.4574], ["Si", 0.0108, 0.8539, 0.6729], ["O", 0.3188, 0.8217, 0.6621], ["O", 0.6098, 0.3151, 0.3037], ["O", 0.7423, 0.2992, 0.5985], ["O", 0.9204, 0.7743, 0.7771], ["Si", 0.7392, 0.5351, 0.5209], ["O", 0.207, 0.6605, 0.3813], ["O", 0.9376, 0.0496, 0.4089], ["O", 0.7391, 0.2161, 0.5062], ["O", 0.4585, 0.2779, 0.2313], ["Si", 0.0493, 0.9116, 0.7732], ["Al", 0.1815, 0.563, 0.5046], ["O", 0.9576, 0.3267, 0.5563], ["O", 0.8317, 0.5411, 0.7459], ["O", 0.2472, 0.4363, 0.6915], ["Al", 0.8558, 0.3333, 0.364], ["O", 0.2765, 0.7672, 0.7536], ["O", 0.5889, 0.3805, 0.3893], ["O", 0.9381, 0.5976, 0.4234], ["O", 0.3085, 0.4678, 0.849], ["O", 0.6595, 0.5337, 0.2892], ["Si", 0.5307, 0.6411, 0.3955], ["O", 0.2942, 0.6669, 0.4675], ["O", 0.4382, 0.699, 0.3955], ["O", 0.2801, 0.79, 0.3024], ["O", 0.9347, 0.8622, 0.3769], ["O", 0.5371, 0.3823, 0.7229], ["O", 0.2752, 0.2382, 0.2951], ["O", 0.051, 0.8832, 0.5446], ["Al", 0.0398, 0.6138, 0.6551], ["O", 0.1936, 0.5131, 0.7743], ["Si", 0.5775, 0.2688, 0.2486], ["Al", 0.6766, 0.4573, 0.3377], ["O", 0.1285, 0.2468, 0.7468], ["O", 0.5281, 0.5824, 0.3448], ["Si", 0.5454, 0.5155, 0.7309], ["O", 0.1722, 0.319, 0.917], ["O", 0.294, 0.0247, 0.6661], ["O", 0.0319, 0.1586, 0.5639], ["O", 0.7863, 0.0819, 0.5742], ["Si", 0.9214, 0.4832, 0.7524], ["O", 0.8583, 0.9124, 0.55], ["O", 0.4679, 0.2574, 0.6406], ["O", 0.6996, 0.343, 0.2167], ["Al", 0.1832, 0.5457, 0.714], ["O", 0.8653, 0.3375, 0.7466], ["O", 0.205, 0.6656, 0.8394], ["O", 0.5861, 0.1984, 0.7023], ["O", 0.2262, 0.1233, 0.6011], ["Al", 0.4998, 0.2098, 0.4006], ["O", 0.908, 0.1548, 0.7878], ["O", 0.2787, 0.2317, 0.6845], ["O", 0.6837, 0.631, 0.7444], ["Si", 0.1754, 0.2728, 0.6949], ["Si", 0.7689, 0.4364, 0.6117], ["O", 0.5828, 0.1765, 0.439], ["O", 0.3705, 0.5954, 0.6208], ["O", 0.422, 0.7195, 0.8063], ["O", 0.7117, 0.4929, 0.5741], ["O", 0.7224, 0.2047, 0.3409], ["Si", 0.3304, 0.2813, 0.2423], ["O", 0.361, 0.9036, 0.8304], ["O", 0.3528, 0.4192, 0.2289], ["O", 0.8261, 0.352, 0.4278], ["Si", 0.318, 0.0024, 0.8102], ["O", 0.6163, 0.4642, 0.4892], ["O", 0.9164, 0.5382, 0.6204], ["O", 0.0007, 0.276, 0.4366], ["O", 0.7906, 0.6305, 0.3664], ["O", 0.8151, 0.6895, 0.52], ["Si", 0.1134, 0.528, 0.8192], ["Al", 0.2651, 0.6661, 0.2682], ["O", 0.648, 0.1164, 0.7854], ["Si", 0.615, 0.6336, 0.2988], ["Al", 0.3646, 0.5589, 0.8006], ["O", 0.2712, 0.9232, 0.5852], ["O", 0.6995, 0.4271, 0.6604], ["Si", 0.3788, 0.8124, 0.7112], ["O", 0.0387, 0.7085, 0.3444], ["O", 0.4723, 0.1154, 0.353], ["O", 0.2053, 0.1589, 0.2205], ["O", 0.8341, 0.4671, 0.3468], ["O", 0.739, 0.7696, 0.3135], ["Si", 0.3217, 0.1613, 0.6474], ["Al", 0.0715, 0.1005, 0.6168], ["O", 0.3923, 0.0595, 0.7638], ["O", 0.0008, 0.3672, 0.3472], ["Al", 0.795, 0.2282, 0.5614], ["Al", 0.5246, 0.4148, 0.4407], ["Si", 0.9132, 0.4856, 0.4595], ["Al", 0.8039, 0.2092, 0.7846], ["Si", 0.5901, 0.1705, 0.3192], ["Si", 0.1447, 0.1125, 0.2736], ["O", 0.7628, 0.1178, 0.4264], ["O", 0.1637, 0.9187, 0.8024], ["O", 0.0397, 0.5599, 0.7144], ["O", 0.8349, 0.4895, 0.5022], ["Al", 0.1058, 0.4309, 0.3035], ["Al", 0.1572, 0.3504, 0.4499], ["Si", 0.788, 0.7664, 0.3654], ["O", 0.4425, 0.5096, 0.7658], ["O", 0.166, 0.4016, 0.51], ["O", 0.2671, 0.0854, 0.5038], ["Si", 0.575, 0.3119, 0.6827], ["O", 0.2013, 0.2423, 0.4639], ["O", 0.8221, 0.28, 0.8444], ["O", 0.043, 0.5062, 0.4757], ["O", 0.887, 0.083, 0.4919], ["Si", 0.3763, 0.5513, 0.2494], ["O", 0.2373, 0.4751, 0.4131], ["Al", 0.5373, 0.0815, 0.7439], ["Si", 0.2257, 0.5444, 0.6041], ["O", 0.0672, 0.2008, 0.6578], ["Si", 0.997, 0.9615, 0.4204], ["O", 0.349, 0.1108, 0.8483], ["O", 0.6816, 0.7519, 0.4017], ["O", 0.5591, 0.1312, 0.2642], ["O", 0.1191, 0.2264, 0.8351], ["O", 0.1739, 0.3945, 0.5971], ["O", 0.0199, 0.0201, 0.788], ["O", 0.1086, 0.5782, 0.2937], ["Al", 0.2063, 0.9976, 0.5528], ["O", 0.3614, 0.6632, 0.7051], ["O", 0.1573, 0.5674, 0.6497], ["O", 0.206, 0.6119, 0.5615], ["O", 0.3354, 0.6406, 0.2209], ["Si", 0.3862, 0.5639, 0.6729], ["Si", 0.0803, 0.3186, 0.5548], ["O", 0.13, 0.9791, 0.2882], ["Si", 0.1621, 0.6942, 0.3343], ["O", 0.1506, 0.0353, 0.4216], ["O", 0.5077, 0.9321, 0.7207], ["O", 0.5265, 0.6403, 0.2592], ["O", 0.0147, 0.11, 0.2828], ["O", 0.0019, 0.9456, 0.6367], ["O", 0.0836, 0.9294, 0.7186], ["O", 0.0997, 0.7894, 0.6524], ["Si", 0.8289, 0.6702, 0.7397], ["Si", 0.3242, 0.7699, 0.8089], ["O", 0.0678, 0.3397, 0.254], ["Si", 0.9119, 0.6079, 0.3706], ["Si", 0.2563, 0.8963, 0.6387], ["O", 0.8831, 0.7279, 0.6882], ["Si", 0.1741, 0.3559, 0.8636], ["Si", 0.8747, 0.05, 0.5449], ["O", 0.9885, 0.526, 0.8023], ["H", 0.0013, 0.3302, 0.2339], ["H", 0.0602, 0.9259, 0.3078], ["H", 0.7107, 0.4178, 0.2012], ["H", 0.016, 0.187, 0.2725], ["H", 0.9032, 0.3203, 0.8603], ["H", 0.2918, 0.0926, 0.8734], ["H", 0.7527, 0.2319, 0.865], ["H", 0.1181, 0.2308, 0.9239]]}, "definitions": "The barrier for holes is the channel's valence edge less the insulator's, and that for electrons is the insulator's conduction edge less the channel's. By our own rule, the glass's valence edge passes over one filled level for every 20 anions, which in oxides usually puts it 0.2 to 0.7 eV under the highest, and with nitrogen can put it further. Its conduction edge passes over up to as many empty levels that are spread over fewer than ten atoms.", "run_times": ["r²SCAN and HSE06 on the channel in our DFT code, 2 runs (3 to 12 atoms): 17 to 235 s each on 16 vCPUs (AMD EPYC, Intel Xeon).", "melt, quench and vibrations of the glass with PET-MAD, 6 runs (114 atoms): 998 to 3,211 s each on 4 vCPUs (AMD EPYC, Intel Xeon).", "r²SCAN relaxation of the glass in our DFT code, 6 runs (114 atoms): 89 to 119 s each on 16 vCPUs (AMD EPYC).", "levels of the glass in our DFT code, once with HSE06 and twice with dielectric-dependent PBE0, 6 runs (114 atoms): 182 to 553 s each on 16 vCPUs (AMD EPYC).", "melt and quench of the film with PET-MAD, 16 runs (166 atoms): 1,006 to 2,527 s each on 4 vCPUs (AMD EPYC, Intel Xeon).", "relaxation of the sheet on the film with PET-MAD and D3, 16 runs (202 atoms): 273 to 831 s each on 4 vCPUs (AMD EPYC, Intel Xeon).", "r²SCAN+rVV10 relaxation of the stack in our DFT code, 16 runs (202 atoms): 99 to 163 s each on 16 vCPUs (AMD EPYC, Intel Xeon)."]}